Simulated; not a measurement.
{"formula": "NiAl2Si2", "space_group": "Immm", "property": "plasma frequency and Fermi velocity", "method": {"name": "r²SCAN", "program": "The DFT code and BoltzTraP2 26.3.1", "known_error": "In our tests on 28 metals, its plasma frequencies missed the measured ones by 13% in the median and were mostly too high, most of all in the magnets Fe and FeSn, at 1.7 and 2.6 times the measured."}, "notes": ["BoltzTraP2 interpolated the bands from 454 irreducible k-points. The sums over the Fermi surface are at 300 K, without spin–orbit coupling. The plasma frequency is Drude's, unscreened. All electrons are taken to have one mean free path λ, which isn't calculated. Correlations that make electrons heavier are left out."], "values": {"plasma_frequency_eV": 6.66, "rms_fermi_velocity_1e5_m_per_s": 10.9, "resistivity_times_mean_free_path_1e-16_ohm_m2": 12.4, "lowest_plasma_frequency_eV": 5.01, "highest_plasma_frequency_eV": 7.63, "resistivity_times_mean_free_path_along_best_axis_1e-16_ohm_m2": 9.71, "resistivity_times_mean_free_path_along_worst_axis_1e-16_ohm_m2": 19.7}, "structure": {"cell": {"a": 3.763, "b": 3.849, "c": 10.621}, "sites": [["Ni", "2a", 0, 0, 0], ["Al", "4j", 0.5, 0, 0.3579], ["Si", "4j", 0.5, 0, 0.122]], "relaxed_in": "r²SCAN", "starting_structure": "a calculated one from the Alexandria database"}, "ground_state": {"method": "r²SCAN", "program": "dft", "energy_above_hull_meV_per_atom": 98, "magnetic_order": "none"}, "notes_on_the_results": {"notes": ["The plasma frequency is 7.63 eV along b, 7.06 along a and 5.01 along c, with a root mean square of 6.66. On their own k-mesh, these sums have 0.22 states per eV and atom at the Fermi level.", "The resistivity times λ is 9.71 × 10⁻¹⁶ Ω m² along b, 11.3 along a and 19.7 along c, with a harmonic mean of 12.4."]}, "run_times": {"this_property": ["r²SCAN single point with band energies, 3 runs (5 atoms, 576 k-points): from 10 s (bands at 152 k-points) to 18 s (bands at 320 k-points) on 4 vCPUs (Intel Xeon), summing to 41 s.", "BoltzTraP2, band interpolation and Boltzmann transport, 2 runs (5 atoms, 4 bands): 7 s (152 irreducible k-points) and 8 s (454 irreducible k-points) on 4 vCPUs (AMD EPYC).", "Together these used 3.7 vCPU-minutes."]}}